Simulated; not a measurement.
{"formula": "SrBe13", "space_group": "Fm-3c", "property": "surface energy and work function", "of": {"face": "(1 1 1)", "terminations": ["3 Be, with Be at 0.39 Å beneath it as cut", "3 Be, with Sr at 0.21 Å beneath it as cut"]}, "method": {"name": "r²SCAN on a slab", "program": "dft", "known_error": "In our r²SCAN tests, work functions were 0.2 eV too low on average and up to 0.7 (37 faces of 16 crystals), and five elements' mean surface energies within 21% of measurement; compounds' are untested."}, "notes": ["The surface stress is rough: in our test on one face of a metal, it went from 0.8 to 1.9 N/m with the mesh and the thickness.", "The cut breaks 51.1 Be–Be (2.16 to 2.33 Å) and 25.6 Sr–Be (3.08 Å) bonds per nm², for the two new faces together.", "The slab's two sides differ, so its energy and stress are their means, and any pair of numbers is in the order of the terminations.", "The slab is bare and stoichiometric. A learned potential (PET-OMat) chose its cut and starting positions, from which r²SCAN relaxed it, with its middle held. A reconstruction may have been missed, and no other thickness was tried."], "values": {"mean_surface_energy_J_per_m2": 2.29, "work_function_eV": [4.63, 3.5], "mean_tensile_surface_stress_averaged_over_directions_N_per_m": 0.8, "outer_atoms_move_out_from_slab_middle_A": [{"Be": -0.17}, {"Be": -0.13}]}, "structure": {"cell": {"a": 10.411}, "sites": [["Sr", "8a", 0.25, 0.25, 0.25], ["Be", "8b", 0, 0, 0], ["Be", "96i", 0, 0.11, 0.1755]], "relaxed_in": "r²SCAN", "starting_structure": "a calculated one from the Materials Project", "slab": {"atoms": 56, "thickness_A": 12.0, "surface_cell": {"a": 7.36, "b": 7.36, "gamma": 120.0}}}, "ground_state": {"method": "r²SCAN", "program": "dft", "energy_above_hull_meV_per_atom": 0, "magnetic_order": "none"}, "notes_on_the_results": {"notes": ["Another cut of this face gives 2.21 J/m²."]}, "run_times": {"this_property": ["The learned potential PET-OMat, first guess at the structure, which DFT may not use (28 atoms): 8 s on 4 vCPUs (AMD EPYC).", "The learned potential PET-OMat, screening and relaxations of candidate slabs, 4 runs: from 79 s (at most 112 atoms, 1 face) to 5.8 min (at most 112 atoms, 4 faces) on 16 vCPUs (AMD EPYC), summing to 16 min.", "r²SCAN relaxation in a fixed cell, 5 runs (cell with vacuum): from 15 s (56 atoms, 25 k-points, 3 steps) to 79 s (112 atoms, 15 k-points, 6 steps) on 16 vCPUs (AMD EPYC), summing to 2.9 min.", "r²SCAN single point, 9 runs: from 20 s (56 atoms, 64 k-points, cell with vacuum) to 99 s (56 atoms, 440 k-points) on 16 vCPUs (AMD EPYC), summing to 6.3 min.", "Together these used 6.7 vCPU-hours.", "These runs were for 5 cuts of its faces together."]}}